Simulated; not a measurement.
{"formula": "NpBrCl2", "space_group": "Cc", "property": "magnetic ground state among collinear orders", "method": {"name": "r²SCAN+U (U = 1 eV on Np)", "program": "dft", "known_error": "Our tests don't give its error for the magnetic order of a compound of Np or Pu, and it can choose the wrong order, or give one to a crystal that really has none."}, "notes": ["The moments are spins alone, and a site's is that within a sphere whose radius is about 0.4 of its atom's shortest bond.", "The values with spin–orbit coupling rest on a further run, with no atom moved and the spins started along c. All the others leave it out. A small change in an actinide's spin doesn't show that the coupling matters little.", "The moments on neptunium are the spins alone, without the orbital moment, which opposes the spin and is usually as large or larger. The real moments on neptunium, and their order, may be quite different, or they may vanish.", "With spin–orbit coupling a gap in r²SCAN+U is usually too narrow, so it needn't be nearer the real one than the gap without."], "caution": "Some of these results are doubtful; see the notes after them.", "structure": {"cell": {"a": 6.877, "b": 11.929, "c": 7.381, "beta": 111.33}, "sites": [["Np", "4a", 0, 0.0929, 0], ["Br", "4a", 0.2529, 0.0814, 0.7581], ["Cl", "4a", 0.2544, 0.2477, 0.2528], ["Cl", "4a", 0.2747, 0.4313, 0.7392]], "relaxed_in": "r²SCAN+U (U = 1 eV on Np)", "starting_structure": "a calculated one from the Alexandria database"}, "values": {"magnetic_order": "ferromagnetic", "kind_of_order_is_decided_in_this_method": false, "net_moment_μB_per_formula_unit": 4.0, "magnetisation_T": 0.33, "site_moments_μB": {"Np": 3.71}, "with_spin_orbit": {"sizes_of_spin_moments_μB": {"Np": 3.58}, "net_spin_moment_μB_per_formula_unit": 3.88}, "without_it_on_the_same_k_points": {"sizes_of_spin_moments_μB": {"Np": 3.71}, "net_spin_moment_μB_per_formula_unit": 4.0}, "list_of_orders": [{"order": "spins opposed in all of the Np–Np pairs at 4.31 Å, half at 5.50 Å and half at 6.88 Å", "energy_meV_per_magnetic_atom": -0.6}, {"order": "spins opposed in none of the Np–Np pairs at 4.31 Å, half at 5.50 Å and 3/4 at 6.88 Å", "energy_meV_per_magnetic_atom": -0.2}, {"order": "spins opposed in all of the Np–Np pairs at 4.31 Å, none at 5.50 Å and 3/4 at 6.88 Å", "energy_meV_per_magnetic_atom": -0.2}, {"order": "spins opposed in half of the Np–Np pairs at 4.31 Å, half at 5.50 Å and 5/8 at 6.88 Å", "energy_meV_per_magnetic_atom": -0.1}, {"order": "parallel spins", "energy_meV_per_magnetic_atom": 0}, {"order": "spins opposed in none of the Np–Np pairs at 4.31 Å, all at 5.50 Å and half at 6.88 Å", "energy_meV_per_magnetic_atom": 0.0}]}, "ground_state": {"method": "r²SCAN+U", "program": "dft", "energy_above_hull_meV_per_atom": 87}, "notes_on_the_results": {"notes": ["By their coarse meshes of k-points, the list's energies can be several meV off.", "The lowest orders that were compared lie within 1 meV per magnetic atom of each other, so in this method the crystal would order only below about 10 K, if at all, unless other pairs of spins couple more strongly.", "The magnetic order is undecided, since the lowest states are too close to rank with confidence. One of them has opposed spins and no net moment, and the values are for another. The pairs that Cl bridges at over 140° are Np–Cl–Np at 5.50 Å (178°).", "No state is clearly lower than this one, of those found from 13 collinear starts. The list's distances and energies, per Np, are from rougher runs with fewer k-points, on the structure relaxed from parallel spins. With the full k-points, and relaxed only where that promised a gain, the best other state lies 0.3 meV per Np lower. That is so slight that parallel spins are shown by convention. The gap depends on the order: in r²SCAN+U and on the same k-points, another state, with opposed spins and no net moment, has a gap that is 0.33 eV wider. In the rougher runs, an opposed order at +0.3 meV per Np has a gap in r²SCAN+U that is 0.39 eV wider than parallel spins'. The list leaves out further states, from −0.1 up.", "The electrons with a U may settle in several states, and this is the lowest that a search found in this cell."]}}